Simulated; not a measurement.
{"formula": "Ag4Au4In", "space_group": "I4/mmm", "property": "Bader charges", "method": {"name": "r²SCAN, with Bader's analysis of the density", "program": "our DFT code", "known_error": "In our tests on over 100 crystals, our DFT code's and VASP's mean charges of an element differed by 0.01 e in the median, and by about 0.3 e at most, in perchlorates, where our DFT code's match a calculation with all the electrons."}, "notes": ["A Bader charge is not an oxidation state: in a salt it's usually smaller, and in an alloy it also counts how the atoms share the space.", "Our own script averages the atoms' charges, and gives any maximum of the density on a bond between two like atoms of a non-metal or metalloid to those atoms.", "Electrons between the atoms, as in an electride, count as an atom's unless the density has a maximum there.", "The values leave out spin–orbit coupling."], "values": {"mean_charges_e": {"Ag": 0.14, "Au": -0.34, "In": 0.81}, "mean_basin_volumes_Å3": {"Ag": 16.4, "Au": 19.7, "In": 16.0}}, "structure": {"cell": {"a": 8.843, "c": 4.104}, "sites": [["Ag", "8i", 0.3363, 0, 0], ["Au", "8h", 0.3319, 0.3319, 0], ["In", "2a", 0, 0, 0]], "relaxed_in": "r²SCAN", "starting_structure": "a calculated one from the Alexandria database"}, "ground_state": {"method": "r²SCAN", "program": "our DFT code", "energy_above_hull_meV_per_atom": 20, "magnetic_order": "none"}, "run_times": {"this_property": ["Our DFT code, r²SCAN single point with Bader charges (9 atoms, 648 k-points): 26 s on 4 vCPUs (AMD EPYC)."]}}